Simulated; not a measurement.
{"formula": "YCd3", "space_group": "Fm-3m", "property": "orbital make-up of the electronic states", "method": {"name": "r²SCAN, with Löwdin's projections of the states", "program": "our DFT code", "known_error": "In our tests on 61 crystals, our DFT code and VASP agreed within 0.05 eV on a centre and 1 point on a share nine times in ten, but another choice of orbitals often changes a share by 10 to 60% of itself, and typically moves a centre by 0.1 eV, or by 0.3 for an early metal's d and 0.7 for a metal's p."}, "notes": ["Our DFT code projects the states on free atoms' orbitals, made orthogonal by Löwdin's method, and our own script averages over energy, so counts and shares are approximate.", "A shell's centre is the mean energy of the middle 80% of its filled states, over all its element's atoms, and its marks are the means around their 10% and 90% points. Its count includes its share of the bonds, so a formally empty shell has one too.", "In our tests against measurement (in arXiv:1505.05245 and arXiv:2007.11150), r²SCAN put the d states of Zn and Cd 1.6 to 3.2 eV too high.", "Energies are from the Fermi level, and states are counted down to −17 eV. A shell may have gaps between its marks, so its centre is a mean and needn't be a level. Weight in a distant band can pull a mark far out, and the centre too.", "Densities of states are of both spins, and are converged to about 5%, except beside narrow peaks and in dips. Those at the Fermi level are averaged over about 0.1 eV, so beside a steep edge they take in its tail.", "The d shell of Y is wide enough to take in part of the neighbours' states, so its weight in the filled states and at the Fermi level can be too high.", "The remaining notes are on the crystal's structure and ground state.", "A real form can lie above another if it is made at high pressure or temperature. DFT can also misrank two forms, as r²SCAN puts rutile above anatase, and hcp Co above bcc."], "caution": "Some of these results are doubtful; see the notes after them.", "structure": {"cell": {"a": 7.13}, "sites": [["Y", "4a", 0, 0, 0], ["Cd", "4b", 0.5, 0.5, 0.5], ["Cd", "8c", 0.25, 0.25, 0.25]], "relaxed_in": "r²SCAN", "starting_structure": "a calculated one from the Materials Project"}, "values": {"filled_shells": {"Y 4d": {"electrons_per_atom": 3.0, "centre_eV": -2.12, "lower_mark_eV": -5.8, "upper_mark_eV": -0.5}, "Cd 4d": {"electrons_per_atom": 9.9, "centre_eV": -9.45, "lower_mark_eV": -9.9, "upper_mark_eV": -9.0}}, "states_at_the_fermi_level_per_eV_per_atom": 0.31, "mean_states_per_eV_per_atom_in_ranges_from_the_fermi_level": {"−1.5 to 0 eV": 0.41, "−0.3 to 0 eV": 0.27, "0 to 0.3 eV": 0.4, "0 to 1.5 eV": 0.44}, "shares_at_the_fermi_level_percent": {"Y 4d": 53, "Cd 4d": 2, "the rest": 45}, "states_at_the_fermi_level_per_eV_per_atom_of_its_element": {"Y 4d": 0.66, "Cd 4d": 0.008}}, "ground_state": {"method": "r²SCAN", "program": "our DFT code", "energy_above_hull_meV_per_atom": 22, "magnetic_order": "none"}, "notes_on_the_results": {"notes": ["Within 1.5 eV of the Fermi level the density of states, per eV and atom and averaged over about 0.1 eV, is highest (0.87) at the upper end of that range. Within 1.5 eV of the Fermi level it is lowest (0.21) at +0.55 eV.", "The rest of the states lies in shells that aren't named, such as most elements' outer s, or in no orbital, as between the atoms. At the Fermi level it is so large that the named shells are a poor description. Most metals' empty p shells aren't projected on, so their neighbours' counts and shares take in part of that weight.", "The remaining notes are on the crystal's structure and ground state.", "The crystal lies 22 meV per atom above another structure of this formula, a measured one (COD 1524117) in space group Cmcm."]}, "run_times": {"this_property": ["Our DFT code, r²SCAN single point with density of states (4 atoms, 9×9×9 k-mesh, 16×16×16 k-mesh for the density of states): 12 s on 4 vCPUs (AMD EPYC)."]}}